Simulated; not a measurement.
{"formula": "K3B6O10Cl", "space_group": "R3m", "property": "relaxed structure and ground state", "method": {"name": "revPBE+D3", "program": "dft", "in_general": "The crystal is relaxed with density functional theory in a plane-wave PAW code, using revPBE+D3, with spin. That is revPBE, a GGA functional, with the D3(BJ) correction for dispersion forces. DFT starts from a learned potential's guess (PET-MAD or PET-OMat) where that lies near the starting structure, and from the starting structure too where the guess goes far. A few collinear magnetic orders are tried wherever a moment survives, and the relaxation keeps the starting symmetry unless such an order lowers it. All this is at 0 K, for perfectly ordered crystals, without zero-point energy, spin–orbit coupling or a Hubbard U."}, "structure": {"cell": {"a": 10.161, "c": 8.875}, "sites": [["K", "9b", 0.1559, 0.8441, 0], ["B", "9b", 0.1502, 0.8498, 0.5577], ["B", "9b", 0.2462, 0.7538, 0.3397], ["O", "3a", 0, 0, 0.665], ["O", "9b", 0.2228, 0.7772, 0.4975], ["O", "18c", 0.0999, 0.4321, 0.2604], ["Cl", "3a", 0, 0, 0.2133]], "relaxed_in": "revPBE+D3", "starting_structure": "a measured one from the Crystallography Open Database", "before_relaxation": {"space_group": "R3m", "cell": {"a": 10.062, "c": 8.836}, "sites": [["K", "9b", 0.1538, 0.8462, 0], ["B", "9b", 0.1508, 0.8492, 0.5546], ["B", "9b", 0.2459, 0.7541, 0.336], ["O", "3a", 0, 0, 0.6602], ["O", "9b", 0.2232, 0.7768, 0.4936], ["O", "18c", 0.0991, 0.4316, 0.2577], ["Cl", "3a", 0, 0, 0.2112]]}}, "values": {"volume_Å3_per_atom": 13.23, "density_g_per_cm3": 2.37, "formation_energy_eV_per_atom": -2.341, "band_gap_eV": 5.67, "least_direct_gap_eV": 5.67, "magnetic_order": "none"}, "measured": ["Measured at an unlisted temperature: a = 10.062 Å and c = 8.836 Å (Wu et al., Journal of the American Chemical Society, 2011; COD 4106144). The relaxed volume is 2.4% larger. In the measured cell, the relaxed fractional coordinates put every atom within 0.05 Å of its measured place."], "notes_on_the_results": {"notes": ["Relaxed K₃B₆O₁₀Cl: space group R3m, 20 atoms in the primitive cell, 13.23 Å³ per atom, 2.37 g/cm³", "Neighbours: K has 6 O (2 at 2.79, 2 at 2.80 and 2 at 2.87 Å) and 2 Cl at 3.30 and 3.33 Å. B1 has 3 O (2 at 1.37 and 1 at 1.38 Å). B2 has 4 O (1 at 1.46, 2 at 1.47 and 1 at 1.54 Å). O1 has 3 B at 1.54 Å. O2 and O3 have 2 B at 1.37 to 1.47 Å (124 to 129° apart) and 2 K at 2.79 to 2.87 Å. Cl has 6 K (3 at 3.30 and 3 at 3.33 Å). The shortest K–B distance is 3.16 Å.", "Formation energy: −2.341 eV per atom, from bcc K (space group Im-3m), α-rhombohedral B (space group R-3m), O₂ molecules and Cl₂ molecules.", "Magnetism: no moments survive from a start with parallel spins.", "Band gap (revPBE+D3): 5.67 eV, direct, at Γ."]}, "run_times": {"this_calculation": ["revPBE+D3 single point, 2 runs (20 atoms): 10 s (54 k-points, spin-polarised) and 11 s (160 k-points) on 4 vCPUs (AMD EPYC).", "revPBE+D3 relaxation (20 atoms, 54 k-points, 6 steps): 10 s on 4 vCPUs (AMD EPYC).", "revPBE+D3 single point with band energies, 2 runs (20 atoms, 54 k-points): 7 s (bands at 3 k-points) and 11 s (bands at 39 k-points) on 4 vCPUs (AMD EPYC).", "s-dftd3, D3 dispersion energies at several volumes (20 atoms): 2 s on 4 vCPUs (Intel Xeon).", "Together these used 3.4 vCPU-minutes."]}}